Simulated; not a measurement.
{"formula": "K3Bi(PO4)2", "space_group": "P2_1/m", "property": "relaxed structure and formation energy", "method": {"name": "r²SCAN", "program": "dft", "known_error": "On oxides and halides in our tests, it missed measured formation enthalpies by 0.07 eV per atom and volumes by 1% on average. Its competing phases and elements may have used any of our builds. Put on one zero, their energies agreed within 0.13 meV per atom in nine of ten, but about one magnetic run in fifty ended in another state."}, "notes": ["A learned potential took the relaxation's first steps, and DFT finished it. No distortion of lower symmetry was looked for, except any that an order of spins or orbitals brings, so the crystal may be unstable against one.", "The values with spin–orbit coupling rest on a further run, with no atom moved. All the others leave it out. In our tests on four compounds of Pb, formation energies lay 0.12 eV per atom below measured enthalpies on average without the coupling, and 0.03 below with it.", "The hull is built from a list of measured and predicted phases of these elements, in the same method. Most of those were relaxed by a learned potential and then loosely by DFT, which in a few left the potential's cell as it was.", "Without spin–orbit coupling, which lowers free atoms of Tl, Pb, Bi and Po, the cohesive energy is too high.", "A label such as K1 counts that element's sites, in the structure's order.", "The formation energy is relative to bcc K, rhombohedral Bi, black P (measured enthalpies usually start from red P or else from white P, which lies higher) and O₂ molecules.", "Our list of phases has no other structure of this formula, so none was compared.", "With spin–orbit coupling a gap in r²SCAN is usually too narrow, so it needn't be nearer the real one than the gap without."], "values": {"formation_energy_eV_per_atom": -2.315, "energy_above_hull_meV_per_atom": 0, "cohesive_energy_eV_per_atom": 4.77, "band_gap_eV": 4.71, "gap_is_direct": false, "least_direct_gap_eV": 4.72, "density_g_per_cm3": 4.26, "volume_Å3_per_atom": 14.37, "magnetic_order": "none", "formation_energy_with_spin_orbit_eV_per_atom": -2.274, "band_gap_with_spin_orbit_eV": 3.7, "least_direct_gap_with_spin_orbit_eV": 3.7, "dimensions_of_bonding": 3, "is_polar": false, "nearest_neighbours_Å": {"P–O": 1.52, "Bi–O": 2.36, "K–O": 2.64}, "neighbours": {"K1": "9 O at 2.68 to 2.98 Å", "K2": "9 O at 2.68 to 3.01 Å [1 more O at 3.24 Å]", "K3": "11 O at 2.64 to 3.25 Å", "Bi": "7 O at 2.36 to 2.76 Å [2 more O at 3.26 Å]", "P1 and P2": "4 O at 1.52 to 1.56 Å", "O1": "1 P at 1.54 Å, 4 K (1 at 2.69, 2 at 2.88 and 1 at 2.98 Å) and 1 Bi at 2.76 Å", "O2": "1 P at 1.54 Å, 1 Bi at 2.49 Å and 1 K at 2.64 Å", "O3": "1 P at 1.56 Å, 1 Bi at 2.40 Å and 3 K (1 at 2.68 and 2 at 2.83 Å)", "O4": "1 P at 1.52 Å and 5 K at 2.68 to 2.98 Å", "O5 and O6": "1 P at 1.55 to 1.56 Å, 1 Bi at 2.36 to 2.38 Å (P–O–Bi 118 to 166°) and 4 K at 2.77 to 3.25 Å"}, "shortest_distances_of_other_pairs_Å": {"K–P": 3.23, "K–K": 3.38, "K–Bi": 3.7}, "lowest_mixture_of_other_formulas": [{"formula": "K3Bi2(PO4)3", "space_group": "C2/c", "share_of_atoms": 0.714, "formation_energy_eV_per_atom": -2.26, "structure_is_from": "the Materials Project"}, {"formula": "K3PO4", "space_group": "Pnma", "share_of_atoms": 0.286, "formation_energy_eV_per_atom": -2.393, "structure_is_from": "the Materials Project"}], "energy_above_that_mixture_meV_per_atom": -17}, "structure": {"cell": {"a": 7.439, "b": 5.663, "c": 9.549, "beta": 90.71}, "sites": [["K", "2e", 0.0161, 0.25, 0.1907], ["K", "2e", 0.2996, 0.25, 0.9165], ["K", "2e", 0.8593, 0.25, 0.5927], ["Bi", "2e", 0.5182, 0.25, 0.2863], ["P", "2e", 0.3062, 0.25, 0.5738], ["P", "2e", 0.7359, 0.25, 0.9159], ["O", "2e", 0.202, 0.25, 0.4338], ["O", "2e", 0.5093, 0.25, 0.5466], ["O", "2e", 0.6871, 0.25, 0.0741], ["O", "2e", 0.9392, 0.25, 0.8986], ["O", "4f", 0.2537, 0.0276, 0.6605], ["O", "4f", 0.3453, 0.5264, 0.1536]], "relaxed_in": "r²SCAN", "before_relaxation": {"source": "a guess, made by putting other elements into another crystal's structure, and relaxing or resizing it with learned potentials", "space_group": "P2_1/m", "cell": {"a": 7.452, "b": 5.676, "c": 9.548, "beta": 90.83}, "sites": [["K", "2e", 0.0154, 0.25, 0.1924], ["K", "2e", 0.2999, 0.25, 0.9174], ["K", "2e", 0.8582, 0.25, 0.5933], ["Bi", "2e", 0.5199, 0.25, 0.2859], ["P", "2e", 0.3038, 0.25, 0.5727], ["P", "2e", 0.7367, 0.25, 0.9149], ["O", "2e", 0.1964, 0.25, 0.4341], ["O", "2e", 0.5062, 0.25, 0.5434], ["O", "2e", 0.6869, 0.25, 0.0728], ["O", "2e", 0.9398, 0.25, 0.8982], ["O", "4f", 0.2533, 0.0275, 0.66], ["O", "4f", 0.3444, 0.5268, 0.1549]]}}, "notes_on_the_results": {"notes": ["Through its 7 O, Bi shares an edge with 1 P, and corners with 5 P. Through its 4 O, P1 shares an edge with 1 Bi, and corners with 2 Bi. Through its 4 O, P2 shares corners with 3 Bi. That count leaves out K.", "The relaxed crystal is itself among the listed phases, one built by analogy with a form of K₃HoP₂O₈.", "No moments survive from a start with parallel spins.", "The band gap is indirect, from a point near k = (0.13, 0.3, −0.28) to the zone-boundary point k = (0.5, 0, 0). The least direct gap lies at the zone-boundary point k = (0.5, 0, 0). Here k is in the reciprocal axes of the conventional cell.", "Without spin–orbit coupling, a wide gap in r²SCAN of an oxide of Bi is typically within about 10% of the measured edge of absorption."]}, "run_times": {"relaxation_and_ground_state": ["The learned potential PET-MAD, first guess at the structure, which DFT may not use (28 atoms): 10 s on 4 vCPUs (AMD EPYC).", "r²SCAN single point, 2 runs (28 atoms): 10 s (24 k-points, spin-polarised) and 13 s (90 k-points) on 16 vCPUs (Intel Xeon).", "r²SCAN single point (28 atoms, 18 k-points): 9 s on 4 vCPUs (AMD EPYC).", "r²SCAN relaxation (28 atoms, 24 k-points, 9 steps): 24 s on 16 vCPUs (AMD EPYC).", "r²SCAN single point with band energies, 2 runs (28 atoms, 24 k-points): 6 s (bands at 30 k-points) and 10 s (bands at 74 k-points) on 16 vCPUs (AMD EPYC).", "r²SCAN+SOC single point with band energies, 2 runs (28 atoms, 18 k-points): 19 s (with a search for the band edges over many further k-points) and 20 s (bands at 12 k-points) on 16 vCPUs.", "Together these used 28 vCPU-minutes."]}}